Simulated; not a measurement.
{"formula": "LiZrPdAl", "space_group": "F-43m", "property": "band gap", "method": {"name": "HSE06, without phonons or spin–orbit coupling, but for the values that name the coupling", "program": "dft", "known_error": "In our tests on nine compounds of Pd, Pt or Ir without moments, none an oxide, fluoride or chloride, HSE06 missed the measured gap by 0.3 eV on average, either way."}, "notes": ["HSE06's band edges were sought on its k-mesh, at points where the ground state's bands lie at or near their edges, and where its own levels pointed to a narrower gap. So a place that symmetry doesn't fix is usually taken from those bands, and is only rough.", "Coordinates of k are in the reciprocal axes of the conventional cell."], "values": {"band_gap_eV": 1.08, "gap_type": "indirect", "valence_top_at": "near k = (0.37, 0.37, 0)", "conduction_bottom_at": "X", "least_direct_gap_eV": 1.45, "least_direct_gap_at": "X", "band_gap_with_spin_orbit_eV": 1.07}, "structure": {"cell": {"a": 6.339}, "sites": [["Li", "4a", 0, 0, 0], ["Zr", "4c", 0.25, 0.25, 0.25], ["Pd", "4b", 0.5, 0.5, 0.5], ["Al", "4d", 0.75, 0.75, 0.75]], "relaxed_in": "r²SCAN", "starting_structure": "a calculated one from the Open Quantum Materials Database"}, "ground_state": {"method": "r²SCAN", "program": "dft", "energy_above_hull_meV_per_atom": 0, "band_gap_eV": 0.9, "magnetic_order": "none"}, "notes_on_the_results": {"notes": ["The gap with spin–orbit coupling is HSE06's, less the 0.01 eV that the coupling takes from the gap in r²SCAN on this structure."]}, "run_times": {"this_property": ["HSE06 single point with band energies (4 atoms, 6×6×6 k-mesh, bands at 3 k-points): 6 s on 16 vCPUs (AMD EPYC).", "r²SCAN+SOC single point with band energies (4 atoms, 6×6×6 k-mesh, with a search for the band edges over many further k-points): 8 s on 4 vCPUs (AMD EPYC).", "Together these used 2.1 vCPU-minutes.", "Of these, the runs added for a study of the band edges with spin–orbit coupling (methods run: r²SCAN+SOC) used 32 vCPU-seconds.", "A calculation may also rest on runs that weren't added for it."]}}